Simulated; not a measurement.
{"formula": "InS", "space_group": "Pnnm", "property": "surface energy and band edges", "of": {"face": "(1 1 0)", "termination": "S, with S at 1.34 Å beneath it as cut"}, "method": {"name": "r²SCAN on a slab", "program": "dft"}, "notes": ["The cut isn't flat, but goes round some atoms.", "The cut breaks 4.3 In–S (2.53 Å) bonds per nm², for the two new faces together.", "The slab is bare and stoichiometric. A learned potential (PET-OMat) chose its cut and starting positions, from which r²SCAN relaxed it, with its middle held.", "The remaining notes are on the crystal's structure and ground state.", "The gap in r²SCAN is typically 20 to 30% too narrow, by our tests."], "caution": "Some of these results are doubtful; see the notes after them.", "values": {"surface_energy_J_per_m2": null, "ionisation_energy_eV": null, "electron_affinity_eV": null}, "structure": {"cell": {"a": 4.706, "b": 10.657, "c": 3.964}, "sites": [["In", "4g", 0.124, 0.1194, 0], ["S", "4g", 0.042, 0.6552, 0]], "relaxed_in": "r²SCAN", "starting_structure": "a calculated one from the Materials Project", "slab": {"atoms": 24, "thickness_A": 12.9, "surface_cell": {"a": 3.96, "b": 11.65, "gamma": 90.0}}}, "ground_state": {"method": "r²SCAN", "program": "dft", "energy_above_hull_meV_per_atom": 0, "magnetic_order": "none"}, "notes_on_the_results": {"notes": ["More than 3.5 Å below the face, neighbouring atoms move 0.5 Å against each other as the slab relaxes, so it may no longer be a piece of this crystal. So its figures are unreliable, and none is given as a value.", "The remaining notes are on the crystal's structure and ground state.", "The crystal's relaxation began in space group P2_1/c with 8 atoms in the primitive cell, and ended within 0.03 Å of the higher symmetry of space group Pnnm."], "on_the_method": {"known_error": "None applies, since it gives no value."}}, "run_times": {"this_property": ["The learned potential PET-OMat, first guess at the structure, which DFT may not use (8 atoms): 10 s on 4 vCPUs (AMD EPYC).", "The learned potential PET-OMat, screening and relaxations of candidate slabs, 3 runs (at most 128 atoms): from 22 s (1 face) to 5.0 min (13 faces) on 16 vCPUs (AMD EPYC), summing to 6.3 min.", "r²SCAN relaxation in a fixed cell, 6 runs (cell with vacuum): from 11 s (16 atoms, 20 k-points, 7 steps) to 28 s (24 atoms, 10 k-points, 7 steps) on 16 vCPUs (AMD EPYC), summing to 2.0 min.", "r²SCAN single point, 10 runs: from 6 s (8 atoms, 90 k-points) to 46 s (24 atoms, 30 k-points, cell with vacuum) on 4 vCPUs (AMD EPYC), summing to 3.6 min.", "r²SCAN single point (40 atoms, 12 k-points, cell with vacuum): 15 s on 16 vCPUs (AMD EPYC).", "r²SCAN single point with band energies, 2 runs (cell with vacuum): 33 s (24 atoms, 30 k-points, bands at 33 k-points) and 35 s (40 atoms, 12 k-points, bands at 21 k-points) on 16 vCPUs (AMD EPYC).", "r²SCAN single point with band energies, 2 runs (8 atoms, bands at 1 k-point): 5 s (36 k-points) and 6 s (64 k-points) on 4 vCPUs (AMD EPYC).", "HSE06 single point with band energies (8 atoms, 64 k-points, bands at 6 k-points): 21 s on 16 vCPUs (AMD EPYC).", "HSE06 single point, 2 runs (cell with vacuum): 95 s (16 atoms, 12 k-points) and 6.3 min (24 atoms, 8 k-points) on 16 vCPUs (AMD EPYC).", "Together these used 5.1 vCPU-hours.", "These runs were for 4 cuts of its faces together."]}}